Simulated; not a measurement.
{"formula": "BaV6O11", "space_group": "P6_3mc", "property": "relaxed structure and ground state", "method": {"name": "vdW-DF-cx", "program": "VASP 6.6.1", "in_general": "The crystal is relaxed with density functional theory in VASP, a plane-wave PAW code, using vdW-DF-cx, a nonlocal van der Waals functional, with spin. DFT starts from a learned potential's guess (PET-MAD or PET-OMat) where that lies near the starting structure, and from the starting structure too where the guess goes far. A few collinear magnetic orders are tried wherever a moment survives, and the relaxation keeps the starting symmetry unless such an order lowers it. All this is at 0 K, for perfectly ordered crystals, without zero-point energy, spin–orbit coupling or a Hubbard U. VASP gives the energies, forces and stresses, and our own optimiser moves the atoms and the cell, with the stress corrected for the finite cutoff.", "caveats": ["This functional's exchange is a GGA's, which makes a magnetic insulator's gap far too narrow, or closes it. In our test rev-vdW-DF2 gave NiCl₂ 1.0 eV, where HSE06 gave 4.2.", "The ground state's runs didn't search the filling of the open d or f shell, so a state of lower energy, perhaps with a gap, may have been missed."]}, "notes": ["This functional's exchange is a GGA's, which makes a magnetic insulator's gap far too narrow, or closes it. In our test rev-vdW-DF2 gave NiCl₂ 1.0 eV, where HSE06 gave 4.2."], "caution": "Some of these results are doubtful; see the notes after them.", "structure": {"cell": {"a": 5.693, "c": 13.234}, "sites": [["Ba", "2b", "1/3", "2/3", 0], ["V", "2a", 0, 0, 0.0968], ["V", "2a", 0, 0, 0.3933], ["V", "2b", "1/3", "2/3", 0.4671], ["V", "6c", 0.4803, 0.5197, 0.7388], ["O", "2b", "1/3", "2/3", 0.3258], ["O", "2b", "1/3", "2/3", 0.6385], ["O", "6c", 0.1536, 0.8464, 0.4925], ["O", "6c", 0.1694, 0.8306, 0.1637], ["O", "6c", 0.1701, 0.8299, 0.8244]], "relaxed_in": "vdW-DF-cx", "starting_structure": "a calculated one from the Materials Project", "before_relaxation": {"space_group": "P6_3/mmc", "cell": {"a": 5.818, "c": 13.258}, "sites": [["Ba", "2c", "1/3", "2/3", 0.25], ["V", "2d", "1/3", "2/3", 0.75], ["V", "4e", 0, 0, 0.1467], ["V", "6g", 0.5, 0, 0], ["O", "4f", "1/3", "2/3", 0.5859], ["O", "6h", 0.8505, 0.701, 0.25], ["O", "12k", 0.1703, 0.3406, 0.0788]]}}, "values": {"volume_Å3_per_atom": 10.32, "density_g_per_cm3": 5.53, "formation_energy_eV_per_atom": -2.58, "band_gap_eV": 0.0, "magnetic_order": "ferrimagnetic", "net_spin_moment_μB_per_formula_unit": 1.23, "largest_atomic_spin_moment_μB": 1.13}, "notes_on_the_results": {"notes": ["Relaxed BaV₆O₁₁: space group P6_3mc, 36 atoms in the primitive cell, 10.32 Å³ per atom, 5.53 g/cm³", "The crystal began in space group P6_3/mmc with 36 atoms in the primitive cell, and lost some of that symmetry.", "Neighbours: Ba has 12 O (3 at 2.70, 3 at 2.83 and 6 at 2.85 Å) [BaO₁₂ anticuboctahedron]. V1 and V2 have 6 O at 1.89 to 2.05 Å [VO₆ octahedron, angles 80 to 100°]. V3 has 5 O (3 at 1.80, 1 at 1.87 and 1 at 2.27 Å) [distorted VO₅ trigonal bipyramid]. V4 has 6 O at 1.91 to 2.17 Å and 2 V at 2.51 Å [VO₆ octahedron, uneven bonds, angles 80 to 99°]. O1 has 4 V (1 at 1.87 and 3 at 2.17 Å). O2 has 4 V (3 at 1.97 and 1 at 2.27 Å). O3 has 3 V (1 at 1.80, 1 at 2.00 and 1 at 2.05 Å) and 2 Ba at 2.85 Å. O4 has 3 V (1 at 1.89 and 2 at 2.00 Å) and 1 Ba at 2.70 Å. O5 has 3 V at 1.91 Å and 1 Ba at 2.83 Å. The shortest Ba–V distance is 3.32 Å.", "Formation energy: −2.580 eV per atom, from bcc Ba (space group Im-3m), bcc V (space group Im-3m) and O₂ molecules.", "Magnetism: ferrimagnetic, with a net moment of 1.23 μB per formula unit (μ₀M = 0.077 T). Spins are opposed in all of the V1–V2 pairs at 2.69 Å and in none of the V2–V3 pairs at 3.43 Å. The pairs that O bridges at over 140° are V–O–V at 3.71 Å (148°), all opposed. The moments within atomic spheres, whose radii are about 0.4 of each atom's shortest bond and so grow with it, are V3 0.67, V1 −0.89, V2 1.13 μB.", "This is the lowest state found from 19 collinear starts. On one structure from earlier in the search, far from the final one, rougher runs with fewer k-points give the states these energies in meV per magnetic atom, by the share of V–V pairs that are opposed: none at 2.69 Å, 2/3 at 2.85 Å, none at 3.55 Å and 2/5 at 6.62 Å (0.7 to 1.2 μB on V), −32; none at 2.69 Å, 2/3 at 2.85 Å, none at 3.55 Å and none at 6.62 Å (0.7 to 1.2 μB on V), −32; parallel (0.5 to 1.2 μB on V), −19.3; parallel (1.0 to 1.2 μB on V), 0; all at 2.69 Å, 2/3 at 2.85 Å, half at 3.55 Å and 2/5 at 6.62 Å (0.8 to 1.1 μB on V), +9.9. The order that ends lowest has all at 2.69 Å, half at 3.55 Å and none at 6.62 Å opposed. With each relaxed and with the full k-points, this state lies 48 meV per magnetic atom below parallel spins. The order that is lowest in the list ends 54 meV per magnetic atom above this one. The list leaves out further states, from +4.5 up. The atoms that count as magnetic here are half of the V.", "This order drops a symmetry axis through the V ions, whose partly filled d level can then take a filling of its orbitals that parallel spins may have missed. So its difference from parallel spins may not be a coupling of the spins and isn't counted as one, and the order is in doubt.", "Band gap (vdW-DF-cx): none, so it is a metal. The density of states at the Fermi level, averaged over about 0.1 eV, is 0.59 per eV per atom. Its spin polarisation is 12%, in favour of the majority spin. It isn't a half-metal: the minority spin has a gap of 0.28 eV, but the Fermi level lies 0.20 eV below it."], "on_the_method": {"caveats": ["This order drops a symmetry axis through the V ions, whose partly filled d level can then take a filling of its orbitals that parallel spins may have missed. So its difference from parallel spins may not be a coupling of the spins and isn't counted as one, and the order is in doubt."]}}, "run_times": {"this_calculation": ["The learned potential PET-OMat, first guess at the structure, which DFT may not use (36 atoms): 14 s on 4 vCPUs (Intel Xeon).", "VASP, vdW-DF-cx single point, 26 runs: from 3.3 min (36 atoms, 50 k-points, light settings) to 3.1 h (72 atoms, 98 k-points, spin-polarised) on 32 vCPUs, summing to 11 h.", "The learned potential PET-OMat, finite-difference Hessian to precondition DFT's relaxation, 8 runs: from 12 s (36 atoms) to 33 s (72 atoms) on 4 vCPUs, summing to 2.8 min.", "VASP, vdW-DF-cx relaxation, 7 runs (36 atoms, spin-polarised): from 47 min (81 k-points, 5 steps) to 6.6 h (75 k-points, 24 steps) on 32 vCPUs (AMD EPYC), summing to 15 h.", "VASP, vdW-DF-cx relaxation, unfinished (72 atoms, 54 k-points, spin-polarised): 10 h on 32 vCPUs (AMD EPYC).", "VASP, vdW-DF-cx single point with band energies (36 atoms, 120 k-points, bands at 112 k-points, spin-polarised): 87 min on 32 vCPUs (AMD EPYC).", "Together these used 1198 vCPU-hours."]}}